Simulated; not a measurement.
{"formula": "YBr2Cl", "space_group": "C2/m", "property": "one free layer's structure and bands, and the energy to peel it off the crystal", "method": {"name": "r²SCAN+rVV10, with HSE06 for the gap that is marked so", "program": "dft", "known_error": "In our tests its exfoliation energies lay within the wide scatter of measurements for three crystals and 35% under the one measurement for a fourth, the gaps of 11 monolayers were on average a fifth narrower than tunnelling spectra give on a substrate (which itself narrows them), and the ionisation energies of three dichalcogenides were within 0.15 eV of the usual values on a substrate, so that with the narrow gaps their affinities came out 0.4 to 0.6 eV too large, while wide-gap BN's ionisation energy was 1.5 eV too small. Those tests were all without HSE06."}, "notes": ["Here k is in the reciprocal vectors of the layer's cell.", "The layer's values leave out spin–orbit coupling.", "The shortest contact between the crystal's layers is Br–Br.", "The layer was relaxed with about 14 Å of vacuum between its images, keeping its symmetry, and wasn't tested for distortions or unstable vibrations. Its cell is converged to about 0.3% by its stress, with any steps made between relaxations in fixed cells.", "The space group and the ground state are the bulk crystal's, as are the sizes of the errors in the later notes, though their warnings about the method hold for the layer too.", "The remaining notes are on the crystal's structure and ground state.", "The gap of a halide in r²SCAN+rVV10 is typically 25 to 35% too narrow, by our tests."], "caution": "Some of these results are doubtful; see the notes after them.", "values": {"exfoliation_energy_meV_per_Å2": 9.2, "exfoliation_energy_meV_per_atom": 49, "exfoliation_energy_from_a_better_stacking_meV_per_Å2": 9.5, "layer_band_gap_eV": 4.65, "layer_gap_is_direct": null, "layer_least_direct_gap_eV": 4.73, "layer_least_direct_gap_at": "k = (0.5, −0.5)", "layer_band_gap_hse06_eV": 5.42, "layer_ionisation_energy_eV": 7.96, "layer_electron_affinity_eV": 3.3, "layer_magnetic_order": "none", "layer_thickness_between_outermost_nuclei_Å": 3.21, "layer_strain_when_freed_percent": {"least": 0.1, "greatest": 0.4}, "layer_spacing_in_the_crystal_Å": 6.3, "shortest_contact_between_layers_Å": 3.87}, "structure": {"free_layer": {"layer_group_in_its_standard_setting": "c2/m11", "cell": {"a": 6.966, "b": 6.966, "gamma": 118.6}, "columns": ["element", "x", "y", "height_Å"], "atoms": [["Y", 0.1653, 0.8347, 0.0], ["Y", 0.8347, 0.1653, 0.0], ["Br", 0.1459, 0.4971, -1.604], ["Br", 0.4971, 0.1459, -1.604], ["Br", 0.5029, 0.8541, 1.604], ["Br", 0.8541, 0.5029, 1.604], ["Cl", 0.8659, 0.8659, -1.466], ["Cl", 0.1341, 0.1341, 1.466]], "relaxed_in": "r²SCAN+rVV10"}, "bulk_crystal": {"cell": {"a": 7.109, "b": 11.927, "c": 6.703, "beta": 110.08}, "sites": [["Y", "4g", 0, 0.165, 0], ["Br", "8j", 0.2443, 0.1717, 0.7505], ["Cl", "4i", 0.209, 0, 0.237]], "relaxed_in": "r²SCAN+rVV10", "starting_structure": "a calculated one from the Open Quantum Materials Database"}}, "ground_state": {"method": "r²SCAN+rVV10", "program": "dft", "energy_above_hull_meV_per_atom": 13, "magnetic_order": "none"}, "notes_on_the_results": {"notes": ["By an estimate from runs of rigid layers, the crystal would gain 0.3 meV/Å² by sliding its layers to another stacking.", "The layer's gap comes out indirect, with its valence top at k = (0.5, −0.5) and its conduction bottom at k = (0.5, 0), but by under 0.1 eV, too little for the method to settle.", "In HSE06, by the DFT code, at the same positions and without spin–orbit coupling, the layer's gap is 5.42 eV, direct or nearly so. The crystal's gap in HSE06 is 5.00 eV."]}, "run_times": {"this_property": ["r²SCAN+rVV10 single point, 9 runs (8 atoms): from 13 s to 19 s (both of those: 80 k-points) on 4 vCPUs (Intel Xeon), summing to 2.4 min.", "r²SCAN+rVV10 relaxation in a fixed cell, 4 runs (8 atoms, 16 k-points, cell with vacuum): from 9 s to 16 s (both of those: 4 steps) on 16 vCPUs (Intel Xeon), summing to 48 s.", "r²SCAN+rVV10 single point with band energies, 2 runs (8 atoms, 16 k-points, cell with vacuum): 11 s (bands at 33 k-points) and 12 s (bands at 35 k-points) on 16 vCPUs (Intel Xeon).", "HSE06 single point with band energies, 2 runs (8 atoms): 14 s (3×3×3 k-mesh, bands at 3 k-points) and 20 s (9 k-points, bands at 6 k-points, cell with vacuum) on 16 vCPUs (Intel Xeon).", "Together these used 38 vCPU-minutes."]}}